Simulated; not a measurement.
{"step": "CH2C* → CH2* + C*", "face": "TiSi(210)", "about": "Part of a network of reactions for the thermal atomic layer deposition of TiSi on itself. The slab was cut from the crystal at rev-vdW-DF2's lattice (a = 6.520, b = 3.632, c = 4.994 Å), and is 8.2 Å thick, with its lowest 56% of atoms held and Si outermost. In rev-vdW-DF2 it had the lowest surface energy of 38 endings of 9 low-index faces that aren't polar, each in its smallest cell, at chemical potentials midway between those of the film's equilibria with its two neighbouring solids. In rev-vdW-DF2's tests of this slab with Cl, CO and an adatom, a finer k-mesh than the energies' moved an energy of adsorption by up to 0.005 eV (0.3%), a wider cell (where the site was the same) by 0.006 eV (0.4%), and more held layers by 0.03 eV (1.6%), where the percentages are of those energies' mean size.", "method": "Plane-wave PAW DFT in our DFT code. rev-vdW-DF2 made the structures and vibrations, from starts that learned potentials proposed, and r²SCAN+rVV10, optB88-vdW and RPBE are single points on those structures. optB88-vdW is close kin to rev-vdW-DF2, so their agreement shows little, and RPBE has no dispersion, so it binds large fragments too weakly. A star marks what is adsorbed. Each fragment is alone in its cell on a clean face, where a film that grows is crowded and rough. Energies are electronic, with no zero-point energy unless they say so. The slab is Ti32Si32, with its lowest 36 atoms held, in a cell of 0.97 nm² by 25 Å, with a dipole correction. Its k-mesh is 2×2 shifted for structures and 3×3 shifted for energies, which are extrapolated from a Gaussian smearing of 0.2 eV. Each energy had a search for lower electronic states. rev-vdW-DF2's also tested for a magnet, and the other methods have spin only where it found one. Wavenumbers are with the slab held still, so by the reduced mass the stretch of a bond to one of its atoms is too low, by up to about half where that atom is much the lighter. Reactants and products are each at their lowest found, and apart, from runs that aren't among those timed here. Atoms count as bonded within 1.22 times the sum of their covalent radii plus 0.1 Å, and hollows of different stacking aren't told apart.", "search": "The learned potential PET-MAD began 18 scans and 40 guesses with the bonds half made, and refined the lowest, which it also tried at 24 other places. Another learned potential climbed from 32 copies of the lowest tops. DFT tried 4 of the lowest paths, and a lower one may exist. Moves between sites and conformers are taken to be faster than the step. One calculator jumped between all these structures, which is the likely cause of any warning on its trajectory's energy.", "known_errors": ["Against 15 barriers of small molecules on Ru, Rh, Ir and NiAl, derived from measurements (three are those of functionals that match molecular beams, one of them RPBE), the mean absolute error was 0.41 eV (46% of the mean size) in rev-vdW-DF2, 0.50 (55%) in r²SCAN+rVV10, 0.35 (39%) in optB88-vdW and 0.16 (18%) in RPBE. On average rev-vdW-DF2 put the 7 from the gas 0.56 eV (77%) too low, the 5 splittings on the surface 0.29 eV (31%) too low and the 3 recombinations 0.28 eV (22%) too high. In rev-vdW-DF2, 29 differences between them of over 0.2 eV (0.87 on average) were 58% off, and 86% had the right sign. So rev-vdW-DF2 missed our pass mark (0.2 eV and 25%, with differences under 50% off and 85% right in sign). RPBE met it. Trends between faces are barely tested. No measured case had a halogen, a precursor or a large ligand, or was on Mo or a silicide.", "A random 162 steps were searched again on PET-MAD alone, about three times as hard and from another seed. In rev-vdW-DF2 its top was over 0.1 eV lower (about 14% of a typical barrier) in 24, and that much higher in 11. Only 10 of the lower ones were converged saddles that lead to the products, and those were at most 0.5 eV lower.", "As a test of the program alone, VASP made r²SCAN+rVV10 single points on the same structures for 1099 steps of smaller fragments without spin. Its barriers differed from our DFT code's by a mean 0.004 eV (0.6% of their mean size), and by at most 0.03."], "outcome": "The top is a saddle that was converged on DFT's forces, with a negative curvature along its mode. DFT relaxations from its two sides gave the structures before and after it. Those could stop at 0.05 eV/Å, so either may be a shelf and no true minimum.", "top_above_the_reactants_eV": {"rev-vdW-DF2": 1.81, "r²SCAN+rVV10": 1.91, "optB88-vdW": 1.84, "RPBE": 1.92, "range": "0.11 eV, 6% of their mean size (0.10 eV without RPBE)"}, "reaction_energy_eV": {"rev-vdW-DF2": 0.58, "r²SCAN+rVV10": 0.64, "optB88-vdW": 0.55, "RPBE": 0.83, "range": "0.28 eV, 43% of their mean size (0.09 eV without RPBE)", "signs": "agree"}, "rates": {"about": "By transition-state theory, at kT/h over the highest in free energy of the top and the two sides, with no tunnelling, diffusion or count of equivalent paths. Where two fragments meet, a constant is per site, and is to be multiplied by both coverages. The adsorbate's atoms vibrate harmonically on a rigid slab, with imaginary modes and those under 50 cm⁻¹ raised to that, which understates the entropy of what is loosely bound.", "°C": [200, 300, 400], "forward": {"rev-vdW-DF2_zero_point_change_to_the_top_eV": -0.08, "rev-vdW-DF2_prefactor_over_the_top_at_300_°C_per_s": "4.2e+12", "log10_rate_constant_per_s": {"rev-vdW-DF2": [-5.9, -2.6, -0.3], "r²SCAN+rVV10": [-6.9, -3.5, -1.0], "optB88-vdW": [-6.2, -2.8, -0.5], "RPBE": [-7.0, -3.5, -1.1], "range": [1.1, 0.9, 0.8], "range_without_RPBE": [1.0, 0.9, 0.7]}}, "backward": {"rev-vdW-DF2_zero_point_change_to_the_top_eV": 0.0, "rev-vdW-DF2_prefactor_over_the_top_at_300_°C_per_s": "5.6e+12", "log10_rate_constant_per_s": {"rev-vdW-DF2": [-0.4, 1.9, 3.6], "r²SCAN+rVV10": [-0.7, 1.6, 3.3], "optB88-vdW": [-1.0, 1.4, 3.1], "RPBE": [1.2, 3.2, 4.7], "range": [2.2, 1.8, 1.6], "range_without_RPBE": [0.6, 0.5, 0.5]}}}, "in_rev-vdW-DF2": {"apart": {"CH2C*": "C to 1 Si and 2 Ti; C to 1 Ti", "CH2*": "C to 1 Si and 2 Ti", "C*": "C to 1 Si and 4 Ti"}, "along_the_path": {"before": {"eV_against_the_top_on_the_structures_mesh": -1.63, "parting_C1–C2_Å": 1.38, "bonded": "C to 1 Si and 2 Ti; C to 1 Ti"}, "top": {"eV_against_the_top_on_the_structures_mesh": 0.0, "parting_C1–C2_Å": 2.16, "bonded": "C to 1 Si and 2 Ti; C to 1 Si and 1 Ti"}, "after": {"eV_against_the_top_on_the_structures_mesh": -0.98, "parting_C1–C2_Å": 3.02, "bonded": "C to 2 Si and 2 Ti; C to 1 Si and 2 Ti; H to 1 Ti"}}, "at_the_top": {"bonds_to_the_slab_Å": {"C1–Si(s)": [1.94], "C1–Ti(s)": [1.98, 2.01], "C2–Si(s)": [1.95], "C2–Ti(s)": [2.29]}, "own_bonds_Å": {"C2–H3": 1.11, "C2–H4": 1.1}, "bader_charge_e": -2.22, "bader_charges_e": {"C1": -1.44, "C2": -0.88, "H3": 0.02, "H4": 0.08}, "work_function_eV": {"clean": 4.59, "with_it": 4.42}, "d_band_centre_of_the_bonded_atoms_when_clean_eV": 1.05, "largest_move_of_a_slab_atom_Å": 0.17, "wavenumbers_cm-1": "349i 289 369 417 505 528 543 733 835 1323 2897 2999", "structure_Å": "C1 0.00 0.00 0.59; C2 -0.12 -2.08 1.17; H3 -1.08 -2.41 1.62; H4 0.52 -1.73 1.99; Ti(s) -0.75 -1.15 -0.83; Ti(s) 1.28 1.27 -0.29; Si(s) -1.40 1.23 0.07; Si(s) 1.02 -3.20 0.07"}}, "notes_on_the_results": {"doubts": ["C* moves an atom of the slab by 1.02 Å, so it doesn't simply lie on the face as that was cut."]}, "run_times": ["a search for a fragment's poses with the learned potential PET-MAD (68 atoms): 112 s on 16 vCPUs (AMD EPYC).", "a search for a step's saddles with the learned potential PET-MAD (68 atoms): 226 s on 16 vCPUs (Intel Xeon).", "rev-vdW-DF2 search for a saddle and its ends in our DFT code, with the learned potential PET-MAD choosing the steps, 2 runs (68 atoms): 552 to 655 s each on 16 vCPUs (AMD EPYC, Intel Xeon).", "rev-vdW-DF2 relaxation of a slab in our DFT code (64 atoms): 52 s on 16 vCPUs (Intel Xeon).", "rev-vdW-DF2 single point on a slab in our DFT code, with a search for lower electronic states, 3 runs (64 to 68 atoms): 60 to 227 s each on 16 vCPUs (AMD EPYC, Intel Xeon).", "r²SCAN+rVV10 single point on a slab in our DFT code, with a search for lower electronic states, 2 runs (64 to 68 atoms): 94 to 346 s each on 16 vCPUs (AMD EPYC, Intel Xeon).", "optB88-vdW single point on a slab in our DFT code, with a search for lower electronic states, 2 runs (64 to 68 atoms): 72 to 102 s each on 16 vCPUs (Intel Xeon).", "RPBE single point on a slab in our DFT code, with a search for lower electronic states, 2 runs (64 to 68 atoms): 32 s each on 16 vCPUs (AMD EPYC, Intel Xeon).", "searches for saddles and their ends with a learned potential, and not DFT (68 atoms): 22 s on one shared H100.", "rev-vdW-DF2 force constants of an adsorbate by finite differences in our DFT code (68 atoms): 326 s on 16 vCPUs (Intel Xeon)."]}